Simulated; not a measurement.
{"series": "on β-Si₃N₄(0001) with 6.0 NH₂ and 6.0 NH per nm²: SiMe₃Cl binds at N–H and loses L as HL", "what_changes": "which ligand L reacts", "about": "These values are gathered from the members' own records, and the series may have further members that aren't given here. A pair of members is compared in the methods that have both. The methods disagree on it if two put it in opposite orders, each by more than any stated margin, and it's otherwise too close to tell if one is within that margin. Signs are counted likewise. A percentage is null where the mean size is within the margin. Agreement between methods doesn't show that they're right.", "quantities": [{"quantity": "the barrier from the lowest earlier minimum on the surface to the saddle, in eV", "methods_and_checks": ["Plane-wave PAW DFT on slabs in the DFT code, with no zero-point terms. A learned potential proposed the structures, r²SCAN+rVV10 converged them, and any other method is a single point on those. This sort of step missed our check against measurements. Against 4 measured apparent activation energies, of silanes with silica's OH and of water with Al–CH₃, with zero-point terms added, r²SCAN+rVV10 was off by 0.27 eV on average (31% of their mean size), and too low in 2. On the same structures the error was 0.26 eV (30%) in HSE06-D3(BJ), 0.28 eV (33%) in rev-vdW-DF2, 0.48 eV (56%) in RPBE. Of 5 differences over 0.3 eV between those cases, r²SCAN+rVV10 had the right sign in 3, and was off by 0.45 eV (55%) on average. One reference was measured in supercritical CO₂, and one is our slope through two measured rates. No barrier of a metal precursor, or on a nitride, was checked. As a rough test of energies, one molecule's ligand exchanges in r²SCAN+rVV10 released this share of a whole cycle's measured heat, which includes the film's condensation: 72% for Al₂O₃. RPBE has no dispersion term, so can put a state that dispersion binds, as it does a large adsorbed molecule, far too high. The methods' agreement is therefore also counted without it. A value “on a cluster” is a hybrid's on the slab, corrected to the named method on a cluster that is cut from it, and so isn't independent of that hybrid's."], "members": [{"member": "Cl", "r²SCAN+rVV10": 1.04, "CCSD(T) on a cluster": 1.06, "HSE06-D3(BJ)": 1.02, "rev-vdW-DF2": 1.04, "RPBE": 1.66, "ωB97M-V": 1.1}, {"member": "Me", "note": "Its own record lists a doubt.", "r²SCAN+rVV10": 2.22, "CCSD(T) on a cluster": 2.39, "HSE06-D3(BJ)": 2.22, "rev-vdW-DF2": 2.23, "RPBE": 2.85, "ωB97M-V": 2.37}], "agreement": {"margin": 0.03, "all methods but CCSD(T) on a cluster and RPBE": {"on_each_member's_sign": {"agree": 2, "disagree": 0}, "on_each_pair's_order": {"agree": 1, "disagree": 0}}, "all methods": {"on_each_member's_sign": {"agree": 2, "disagree": 0}, "on_each_pair's_order": {"agree": 1, "disagree": 0}}, "HSE06-D3(BJ) against r²SCAN+rVV10": {"on_each_member's_sign": {"agree": 2, "disagree": 0}, "on_each_pair's_order": {"agree": 1, "disagree": 0}, "mean_difference": -0.01, "mean_absolute_difference_as_percent_of_the_mean_size": 0.6, "mean_absolute_difference_in_changes_between_members_as_percent_of_their_mean_size": 1.7}, "rev-vdW-DF2 against r²SCAN+rVV10": {"on_each_member's_sign": {"agree": 2, "disagree": 0}, "on_each_pair's_order": {"agree": 1, "disagree": 0}, "mean_difference": 0.005, "mean_absolute_difference_as_percent_of_the_mean_size": 0.3, "mean_absolute_difference_in_changes_between_members_as_percent_of_their_mean_size": 0.8}, "ωB97M-V against r²SCAN+rVV10": {"on_each_member's_sign": {"agree": 2, "disagree": 0}, "on_each_pair's_order": {"agree": 1, "disagree": 0}, "mean_difference": 0.105, "mean_absolute_difference_as_percent_of_the_mean_size": 6.4, "mean_absolute_difference_in_changes_between_members_as_percent_of_their_mean_size": 7.6}, "CCSD(T) on a cluster against r²SCAN+rVV10": {"on_each_member's_sign": {"agree": 2, "disagree": 0}, "on_each_pair's_order": {"agree": 1, "disagree": 0}, "mean_difference": 0.095, "mean_absolute_difference_as_percent_of_the_mean_size": 5.8, "mean_absolute_difference_in_changes_between_members_as_percent_of_their_mean_size": 12.7}, "RPBE against r²SCAN+rVV10": {"on_each_member's_sign": {"agree": 2, "disagree": 0}, "on_each_pair's_order": {"agree": 1, "disagree": 0}, "mean_difference": 0.625, "mean_absolute_difference_as_percent_of_the_mean_size": 38.3, "mean_absolute_difference_in_changes_between_members_as_percent_of_their_mean_size": 0.8}}}, {"quantity": "the largest rise on the whole way from the reactants to the products, any desorption included, in eV", "methods_and_checks": ["Plane-wave PAW DFT on slabs in the DFT code, with no zero-point terms. A learned potential proposed the structures, r²SCAN+rVV10 converged them, and any other method is a single point on those. This sort of step missed our check against measurements. Against 4 measured apparent activation energies, of silanes with silica's OH and of water with Al–CH₃, with zero-point terms added, r²SCAN+rVV10 was off by 0.27 eV on average (31% of their mean size), and too low in 2. On the same structures the error was 0.26 eV (30%) in HSE06-D3(BJ), 0.28 eV (33%) in rev-vdW-DF2, 0.48 eV (56%) in RPBE. Of 5 differences over 0.3 eV between those cases, r²SCAN+rVV10 had the right sign in 3, and was off by 0.45 eV (55%) on average. One reference was measured in supercritical CO₂, and one is our slope through two measured rates. No barrier of a metal precursor, or on a nitride, was checked. As a rough test of energies, one molecule's ligand exchanges in r²SCAN+rVV10 released this share of a whole cycle's measured heat, which includes the film's condensation: 72% for Al₂O₃. RPBE has no dispersion term, so can put a state that dispersion binds, as it does a large adsorbed molecule, far too high. The methods' agreement is therefore also counted without it. A value “on a cluster” is a hybrid's on the slab, corrected to the named method on a cluster that is cut from it, and so isn't independent of that hybrid's."], "members": [{"member": "Cl", "r²SCAN+rVV10": 1.04, "CCSD(T) on a cluster": 1.06, "HSE06-D3(BJ)": 1.02, "rev-vdW-DF2": 1.04, "RPBE": 1.83, "ωB97M-V": 1.1}, {"member": "Me", "note": "Its own record lists a doubt.", "r²SCAN+rVV10": 2.22, "CCSD(T) on a cluster": 2.39, "HSE06-D3(BJ)": 2.22, "rev-vdW-DF2": 2.23, "RPBE": 3.02, "ωB97M-V": 2.37}], "agreement": {"margin": 0.03, "all methods but CCSD(T) on a cluster and RPBE": {"on_each_member's_sign": {"agree": 2, "disagree": 0}, "on_each_pair's_order": {"agree": 1, "disagree": 0}}, "all methods": {"on_each_member's_sign": {"agree": 2, "disagree": 0}, "on_each_pair's_order": {"agree": 1, "disagree": 0}}, "HSE06-D3(BJ) against r²SCAN+rVV10": {"on_each_member's_sign": {"agree": 2, "disagree": 0}, "on_each_pair's_order": {"agree": 1, "disagree": 0}, "mean_difference": -0.01, "mean_absolute_difference_as_percent_of_the_mean_size": 0.6, "mean_absolute_difference_in_changes_between_members_as_percent_of_their_mean_size": 1.7}, "rev-vdW-DF2 against r²SCAN+rVV10": {"on_each_member's_sign": {"agree": 2, "disagree": 0}, "on_each_pair's_order": {"agree": 1, "disagree": 0}, "mean_difference": 0.005, "mean_absolute_difference_as_percent_of_the_mean_size": 0.3, "mean_absolute_difference_in_changes_between_members_as_percent_of_their_mean_size": 0.8}, "ωB97M-V against r²SCAN+rVV10": {"on_each_member's_sign": {"agree": 2, "disagree": 0}, "on_each_pair's_order": {"agree": 1, "disagree": 0}, "mean_difference": 0.105, "mean_absolute_difference_as_percent_of_the_mean_size": 6.4, "mean_absolute_difference_in_changes_between_members_as_percent_of_their_mean_size": 7.6}, "CCSD(T) on a cluster against r²SCAN+rVV10": {"on_each_member's_sign": {"agree": 2, "disagree": 0}, "on_each_pair's_order": {"agree": 1, "disagree": 0}, "mean_difference": 0.095, "mean_absolute_difference_as_percent_of_the_mean_size": 5.8, "mean_absolute_difference_in_changes_between_members_as_percent_of_their_mean_size": 12.7}, "RPBE against r²SCAN+rVV10": {"on_each_member's_sign": {"agree": 2, "disagree": 0}, "on_each_pair's_order": {"agree": 1, "disagree": 0}, "mean_difference": 0.795, "mean_absolute_difference_as_percent_of_the_mean_size": 48.8, "mean_absolute_difference_in_changes_between_members_as_percent_of_their_mean_size": 0.8}}}, {"quantity": "the saddle's energy from the gas, in eV", "methods_and_checks": ["Plane-wave PAW DFT on slabs in the DFT code, with no zero-point terms. A learned potential proposed the structures, r²SCAN+rVV10 converged them, and any other method is a single point on those. This sort of step missed our check against measurements. Against 4 measured apparent activation energies, of silanes with silica's OH and of water with Al–CH₃, with zero-point terms added, r²SCAN+rVV10 was off by 0.27 eV on average (31% of their mean size), and too low in 2. On the same structures the error was 0.26 eV (30%) in HSE06-D3(BJ), 0.28 eV (33%) in rev-vdW-DF2, 0.48 eV (56%) in RPBE. Of 5 differences over 0.3 eV between those cases, r²SCAN+rVV10 had the right sign in 3, and was off by 0.45 eV (55%) on average. One reference was measured in supercritical CO₂, and one is our slope through two measured rates. No barrier of a metal precursor, or on a nitride, was checked. As a rough test of energies, one molecule's ligand exchanges in r²SCAN+rVV10 released this share of a whole cycle's measured heat, which includes the film's condensation: 72% for Al₂O₃. RPBE has no dispersion term, so can put a state that dispersion binds, as it does a large adsorbed molecule, far too high. The methods' agreement is therefore also counted without it. A value “on a cluster” is a hybrid's on the slab, corrected to the named method on a cluster that is cut from it, and so isn't independent of that hybrid's."], "members": [{"member": "Cl", "r²SCAN+rVV10": 0.6, "CCSD(T) on a cluster": 0.59, "HSE06-D3(BJ)": 0.5, "rev-vdW-DF2": 0.64, "RPBE": 1.83, "ωB97M-V": 0.63}, {"member": "Me", "note": "Its own record lists a doubt.", "r²SCAN+rVV10": 1.78, "CCSD(T) on a cluster": 1.92, "HSE06-D3(BJ)": 1.71, "rev-vdW-DF2": 1.83, "RPBE": 3.02, "ωB97M-V": 1.9}], "agreement": {"margin": 0.03, "all methods but CCSD(T) on a cluster and RPBE": {"on_each_member's_sign": {"agree": 2, "disagree": 0}, "on_each_pair's_order": {"agree": 1, "disagree": 0}}, "all methods": {"on_each_member's_sign": {"agree": 2, "disagree": 0}, "on_each_pair's_order": {"agree": 1, "disagree": 0}}, "HSE06-D3(BJ) against r²SCAN+rVV10": {"on_each_member's_sign": {"agree": 2, "disagree": 0}, "on_each_pair's_order": {"agree": 1, "disagree": 0}, "mean_difference": -0.085, "mean_absolute_difference_as_percent_of_the_mean_size": 7.1, "mean_absolute_difference_in_changes_between_members_as_percent_of_their_mean_size": 2.5}, "rev-vdW-DF2 against r²SCAN+rVV10": {"on_each_member's_sign": {"agree": 2, "disagree": 0}, "on_each_pair's_order": {"agree": 1, "disagree": 0}, "mean_difference": 0.045, "mean_absolute_difference_as_percent_of_the_mean_size": 3.8, "mean_absolute_difference_in_changes_between_members_as_percent_of_their_mean_size": 0.8}, "ωB97M-V against r²SCAN+rVV10": {"on_each_member's_sign": {"agree": 2, "disagree": 0}, "on_each_pair's_order": {"agree": 1, "disagree": 0}, "mean_difference": 0.075, "mean_absolute_difference_as_percent_of_the_mean_size": 6.3, "mean_absolute_difference_in_changes_between_members_as_percent_of_their_mean_size": 7.6}, "CCSD(T) on a cluster against r²SCAN+rVV10": {"on_each_member's_sign": {"agree": 2, "disagree": 0}, "on_each_pair's_order": {"agree": 1, "disagree": 0}, "mean_difference": 0.065, "mean_absolute_difference_as_percent_of_the_mean_size": 6.3, "mean_absolute_difference_in_changes_between_members_as_percent_of_their_mean_size": 12.7}, "RPBE against r²SCAN+rVV10": {"on_each_member's_sign": {"agree": 2, "disagree": 0}, "on_each_pair's_order": {"agree": 1, "disagree": 0}, "mean_difference": 1.23, "mean_absolute_difference_as_percent_of_the_mean_size": 103.8, "mean_absolute_difference_in_changes_between_members_as_percent_of_their_mean_size": 0.8}}}, {"quantity": "the adsorption energy, in eV", "methods_and_checks": ["Plane-wave PAW DFT on slabs in the DFT code, with no zero-point terms. A learned potential proposed the structures, r²SCAN+rVV10 converged them, and any other method is a single point on those. This sort of step missed our check against measurements. Against 4 measured apparent activation energies, of silanes with silica's OH and of water with Al–CH₃, with zero-point terms added, r²SCAN+rVV10 was off by 0.27 eV on average (31% of their mean size), and too low in 2. On the same structures the error was 0.26 eV (30%) in HSE06-D3(BJ), 0.28 eV (33%) in rev-vdW-DF2, 0.48 eV (56%) in RPBE. Of 5 differences over 0.3 eV between those cases, r²SCAN+rVV10 had the right sign in 3, and was off by 0.45 eV (55%) on average. One reference was measured in supercritical CO₂, and one is our slope through two measured rates. No barrier of a metal precursor, or on a nitride, was checked. As a rough test of energies, one molecule's ligand exchanges in r²SCAN+rVV10 released this share of a whole cycle's measured heat, which includes the film's condensation: 72% for Al₂O₃. RPBE has no dispersion term, so can put a state that dispersion binds, as it does a large adsorbed molecule, far too high. The methods' agreement is therefore also counted without it. A value “on a cluster” is a hybrid's on the slab, corrected to the named method on a cluster that is cut from it, and so isn't independent of that hybrid's."], "members": [{"member": "Cl", "r²SCAN+rVV10": -0.44, "CCSD(T) on a cluster": -0.47, "HSE06-D3(BJ)": -0.52, "rev-vdW-DF2": -0.4, "RPBE": 0.16, "ωB97M-V": -0.47}, {"member": "Me", "note": "Its own record lists a doubt.", "r²SCAN+rVV10": -0.44, "CCSD(T) on a cluster": -0.47, "HSE06-D3(BJ)": -0.51, "rev-vdW-DF2": -0.4, "RPBE": 0.16, "ωB97M-V": -0.47}], "agreement": {"margin": 0.03, "all methods but CCSD(T) on a cluster and RPBE": {"on_each_member's_sign": {"agree": 2, "disagree": 0}, "on_each_pair's_order": {"agree": 0, "disagree": 0, "too_close_to_tell": 1}}, "all methods": {"on_each_member's_sign": {"agree": 0, "disagree": 2}, "on_each_pair's_order": {"agree": 0, "disagree": 0, "too_close_to_tell": 1}}, "HSE06-D3(BJ) against r²SCAN+rVV10": {"on_each_member's_sign": {"agree": 2, "disagree": 0}, "on_each_pair's_order": {"agree": 0, "disagree": 0, "too_close_to_tell": 1}, "mean_difference": -0.075, "mean_absolute_difference_as_percent_of_the_mean_size": 17.0, "mean_absolute_difference_in_changes_between_members_as_percent_of_their_mean_size": null}, "rev-vdW-DF2 against r²SCAN+rVV10": {"on_each_member's_sign": {"agree": 2, "disagree": 0}, "on_each_pair's_order": {"agree": 0, "disagree": 0, "too_close_to_tell": 1}, "mean_difference": 0.04, "mean_absolute_difference_as_percent_of_the_mean_size": 9.1, "mean_absolute_difference_in_changes_between_members_as_percent_of_their_mean_size": null}, "ωB97M-V against r²SCAN+rVV10": {"on_each_member's_sign": {"agree": 2, "disagree": 0}, "on_each_pair's_order": {"agree": 0, "disagree": 0, "too_close_to_tell": 1}, "mean_difference": -0.03, "mean_absolute_difference_as_percent_of_the_mean_size": 6.8, "mean_absolute_difference_in_changes_between_members_as_percent_of_their_mean_size": null}, "CCSD(T) on a cluster against r²SCAN+rVV10": {"on_each_member's_sign": {"agree": 2, "disagree": 0}, "on_each_pair's_order": {"agree": 0, "disagree": 0, "too_close_to_tell": 1}, "mean_difference": -0.03, "mean_absolute_difference_as_percent_of_the_mean_size": 6.8, "mean_absolute_difference_in_changes_between_members_as_percent_of_their_mean_size": null}, "RPBE against r²SCAN+rVV10": {"on_each_member's_sign": {"agree": 0, "disagree": 2}, "on_each_pair's_order": {"agree": 0, "disagree": 0, "too_close_to_tell": 1}, "mean_difference": 0.6, "mean_absolute_difference_as_percent_of_the_mean_size": 136.4, "mean_absolute_difference_in_changes_between_members_as_percent_of_their_mean_size": null}}}, {"quantity": "the reaction energy, in eV", "methods_and_checks": ["Plane-wave PAW DFT on slabs in the DFT code, with no zero-point terms. A learned potential proposed the structures, r²SCAN+rVV10 converged them, and any other method is a single point on those. This sort of step missed our check against measurements. Against 4 measured apparent activation energies, of silanes with silica's OH and of water with Al–CH₃, with zero-point terms added, r²SCAN+rVV10 was off by 0.27 eV on average (31% of their mean size), and too low in 2. On the same structures the error was 0.26 eV (30%) in HSE06-D3(BJ), 0.28 eV (33%) in rev-vdW-DF2, 0.48 eV (56%) in RPBE. Of 5 differences over 0.3 eV between those cases, r²SCAN+rVV10 had the right sign in 3, and was off by 0.45 eV (55%) on average. One reference was measured in supercritical CO₂, and one is our slope through two measured rates. No barrier of a metal precursor, or on a nitride, was checked. As a rough test of energies, one molecule's ligand exchanges in r²SCAN+rVV10 released this share of a whole cycle's measured heat, which includes the film's condensation: 72% for Al₂O₃. RPBE has no dispersion term, so can put a state that dispersion binds, as it does a large adsorbed molecule, far too high. The methods' agreement is therefore also counted without it. A value “on a cluster” is a hybrid's on the slab, corrected to the named method on a cluster that is cut from it, and so isn't independent of that hybrid's."], "members": [{"member": "Cl", "r²SCAN+rVV10": 0.34, "CCSD(T) on a cluster": 0.21, "HSE06-D3(BJ)": 0.2, "rev-vdW-DF2": 0.35, "RPBE": 0.99, "ωB97M-V": 0.27}, {"member": "Me", "note": "Its own record lists a doubt.", "r²SCAN+rVV10": -1.06, "CCSD(T) on a cluster": -1.12, "HSE06-D3(BJ)": -1.19, "rev-vdW-DF2": -1.0, "RPBE": -0.38, "ωB97M-V": -1.08}], "agreement": {"margin": 0.03, "all methods but CCSD(T) on a cluster and RPBE": {"on_each_member's_sign": {"agree": 2, "disagree": 0}, "on_each_pair's_order": {"agree": 1, "disagree": 0}}, "all methods": {"on_each_member's_sign": {"agree": 2, "disagree": 0}, "on_each_pair's_order": {"agree": 1, "disagree": 0}}, "HSE06-D3(BJ) against r²SCAN+rVV10": {"on_each_member's_sign": {"agree": 2, "disagree": 0}, "on_each_pair's_order": {"agree": 1, "disagree": 0}, "mean_difference": -0.135, "mean_absolute_difference_as_percent_of_the_mean_size": 19.3, "mean_absolute_difference_in_changes_between_members_as_percent_of_their_mean_size": 0.7}, "rev-vdW-DF2 against r²SCAN+rVV10": {"on_each_member's_sign": {"agree": 2, "disagree": 0}, "on_each_pair's_order": {"agree": 1, "disagree": 0}, "mean_difference": 0.035, "mean_absolute_difference_as_percent_of_the_mean_size": 5.0, "mean_absolute_difference_in_changes_between_members_as_percent_of_their_mean_size": 3.6}, "ωB97M-V against r²SCAN+rVV10": {"on_each_member's_sign": {"agree": 2, "disagree": 0}, "on_each_pair's_order": {"agree": 1, "disagree": 0}, "mean_difference": -0.045, "mean_absolute_difference_as_percent_of_the_mean_size": 6.4, "mean_absolute_difference_in_changes_between_members_as_percent_of_their_mean_size": 3.6}, "CCSD(T) on a cluster against r²SCAN+rVV10": {"on_each_member's_sign": {"agree": 2, "disagree": 0}, "on_each_pair's_order": {"agree": 1, "disagree": 0}, "mean_difference": -0.095, "mean_absolute_difference_as_percent_of_the_mean_size": 13.6, "mean_absolute_difference_in_changes_between_members_as_percent_of_their_mean_size": 5.0}, "RPBE against r²SCAN+rVV10": {"on_each_member's_sign": {"agree": 2, "disagree": 0}, "on_each_pair's_order": {"agree": 1, "disagree": 0}, "mean_difference": 0.665, "mean_absolute_difference_as_percent_of_the_mean_size": 95.0, "mean_absolute_difference_in_changes_between_members_as_percent_of_their_mean_size": 2.1}}}]}